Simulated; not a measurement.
{"formula": "CuInI4", "space_group": "I-4", "property": "orbital make-up of the electronic states", "method": {"name": "r²SCAN+rVV10, with Löwdin's projections of the states", "program": "our DFT code", "known_error": "In our tests on 61 crystals, our DFT code and VASP agreed within 0.05 eV on a centre and 1 point on a share nine times in ten, but another choice of orbitals often changes a share by 10 to 60% of itself, and typically moves a centre by 0.1 eV, or by 0.3 for an early metal's d and 0.7 for a metal's p."}, "notes": ["Our DFT code projects the states on free atoms' orbitals, made orthogonal by Löwdin's method, and our own script averages over energy, so counts and shares are approximate.", "A shell's centre is the mean energy of the middle 80% of its filled states, over all its element's atoms, and its marks are the means around their 10% and 90% points. Its count includes its share of the bonds, so a formally empty shell has one too.", "Energies are from the valence-band top, and states are counted down to −12 eV, or −17 for In 5s, In 5p and I 5p. A shell may have gaps between its marks, so its centre is a mean and needn't be a level. Weight in a distant band can pull a mark far out, and the centre too.", "The shares of the highest filled and the lowest empty state are means over any states that are degenerate with them. Those within 0.3 eV can differ, since a flatter band nearby can outweigh that state.", "The rest of the states lies in shells that aren't named, such as most elements' outer s, or in no orbital, as between the atoms. Most metals' empty p shells aren't projected on, so their neighbours' counts and shares take in part of that weight.", "These states are calculated without spin–orbit coupling, which would split I 5p and In 5p.", "The remaining notes are on the crystal's structure and ground state.", "r²SCAN+rVV10 puts Cu's and Ag's filled d levels too high, so such a compound's gap is typically 1 to 2 eV too narrow, and can close.", "With spin–orbit coupling a gap in r²SCAN+rVV10 is usually too narrow, so it needn't be nearer the real one than the gap without."], "structure": {"cell": {"a": 6.117, "c": 11.95}, "sites": [["Cu", "2a", 0, 0, 0], ["In", "2c", 0, 0.5, 0.25], ["I", "8g", 0.2624, 0.2398, 0.1187]], "relaxed_in": "r²SCAN+rVV10", "starting_structure": "a calculated one, made by putting other elements into a structure from the Materials Project or the Crystallography Open Database and relaxing it with the learned potential PET-OMat"}, "values": {"filled_shells": {"Cu 3d": {"electrons_per_atom": 9.8, "centre_eV": -0.99, "lower_mark_eV": -2.6, "upper_mark_eV": -0.2}, "In 5s": {"electrons_per_atom": 1.1, "centre_eV": -6.53, "lower_mark_eV": -13.0, "upper_mark_eV": -4.3}, "In 5p": {"electrons_per_atom": 1.6, "centre_eV": null, "lower_mark_eV": null, "upper_mark_eV": -1.9}, "I 5p": {"electrons_per_atom": 5.3, "centre_eV": -2.51, "lower_mark_eV": -4.3, "upper_mark_eV": -0.7}}, "shares_within_0.3_eV_of_the_valence_band_top_percent": {"Cu 3d": 56, "I 5p": 42, "In 5p": 1, "the rest": 2}, "shares_within_0.3_eV_of_the_conduction_band_bottom_percent": {"I 5p": 48, "In 5s": 42, "Cu 3d": 2, "the rest": 8}, "shares_of_the_highest_filled_state_percent": {"I 5p": 53, "Cu 3d": 46, "the rest": 1}, "shares_of_the_lowest_empty_state_percent": {"I 5p": 43, "In 5s": 43, "Cu 3d": 1, "the rest": 14}}, "ground_state": {"method": "r²SCAN+rVV10", "program": "our DFT code", "energy_above_hull_meV_per_atom": 0, "magnetic_order": "none"}, "notes_on_the_results": {"notes": ["Part of In 5p lies far down, among the s bands, which pull its lower mark down to −12.7 eV, and can pull its centre too, which comes out at −5.59 eV, so neither is given as a value."]}, "run_times": {"this_property": ["Our DFT code, r²SCAN+rVV10 single point with density of states (6 atoms, 5×5×5 k-mesh, 10×10×10 k-mesh for the density of states): 46 s on 16 vCPUs (Intel Xeon)."]}}